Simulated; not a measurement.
{"subject": "A step of wet etching: the Si–O bond of SiH₃–OH, attacked in water by H₃PO₄, with 3 further water molecules", "context": "The molecule can be a dissolved product of etching. The etchant is met in hot phosphoric acid. Clusters and etchants are crossed systematically, so this needn't be a workable etch, and one step's rate isn't a film's etch rate.", "cluster_smiles": "[SiH3:1][OH:2]", "etchant_smiles": "[OH:3]P(O)(O)=O", "numbered_atoms": "1 is the centre, 2 leaves it, and 3 or an atom like it attacks. Protons on N, O, S and halogens are free to move, so the names are of the starting forms.", "total_charge": 0, "method": {"search": "A learned potential (OrbMol-v2), with a correction for the solvent that we fitted to DFT, searched at random for the complexes, intermediates and saddles, with protons passing directly or by way of the other molecules. It kept only paths on which the named etchant breaks the named bond, though a water may bind the centre too, and which leave the cluster's other bonds whole. So an attack by another of the molecules, on another bond or on a capping group may be faster. Most of that search ran on a quicker network that we taught to copy the potential, which then refined the lowest. All structures are closed shells, so no path by way of radicals, or of the solid's own electrons and holes, was searched.", "structures_and_vibrations": "B3LYP-D4 in PySCF, in a C-PCM continuum of water with SMD's radii (but at least 2 Å for metals), then converged the lowest candidates, followed each saddle downhill to both its ends by relaxations in short steps, and gave the vibrations, by differences of its forces. Its basis is def2-SVP on H to F, and def2-TZVP on heavier atoms without the main groups' f functions, with diffuse functions on N, chalcogens and halogens. Every structure, vibration and energy here is from DFT or beyond. ", "energies": "Final energies are single points by PySCF, in the def2-TZVPD basis with density fitting, in SMD's continuum of water at 25 °C, with SMD18's radii for Br and I and at least 2 Å for each metal. Elements past Kr have def2's scalar-relativistic core potentials, and there is no other relativity, no spin–orbit coupling and no counterpoise correction. The second continuum is C-PCM, with 1.2 times the van der Waals radii (1.32 Å for H, and at least 2.4 Å for metals) and no surface tensions. The values in a vacuum are on the same structures. There most ions with two or more negative charges don't bind their last electrons, which only the basis holds in. CCSD(T) is a composite estimate of its basis limit in a vacuum, with ωB97M-V's solvation energy added: Hartree–Fock in quadruple zeta, MP2's correlation extrapolated from triple and quadruple zeta (both by PySCF), and Psi4's DLPNO-CCSD(T) less its local MP2 in triple zeta, with its normal cut-offs, but for a tight one on pairs and looser ones on triples. The bases are jun-cc-pV(n+d)Z for H, B to F and Al to Cl, cc-pwCVnZ for the d block, and aug-cc-pwCVnZ less its highest diffuse shell for the heavier p block, with core potentials from Cu on. The d block's outer cores and the heavier p block's d shells are correlated, and other cores are frozen. On 14 small reactions of ours, the local approximation was 0.014 eV (0.6% of their mean size) from canonical CCSD(T) on average, and at most 0.04 eV (3%), and bound every complex a little too weakly.", "charges_and_bond_orders": "Charges, Wiberg's bond orders (both in intrinsic atomic orbitals) and frontier levels are ωB97M-V's in SMD. Atoms are numbered by their lines in that point's own structure, and angles are in degrees.", "free_energies": "A free energy adds to each method's energy the zero-point and thermal terms of a rigid rotor and harmonic oscillator, with Grimme's free-rotor entropy for soft modes, at 1 mol/L. Each state is the lowest arrangement that was found for it, with no symmetry number or entropy of conformers, so values are for one bond. Changes of conformer and of hydrogen bonds, the moves of protons away from an intermediate's centre or within the reactants' and products' complexes, and a metal's uptake of water are all taken to be fast.", "barriers_and_rates": "The barrier is the largest rise in free energy along the path, from the separate reactants, their complex, or any intermediate that is reached before that rise's top. B3LYP-D4, with estimated thermal terms, judges which minima off the path are so reached. But where such a minimum seemed deep enough to raise the barrier, and its way in lay within about 30 kJ/mol of that top, ωB97M-V at 25 °C settles it for all methods. Every method's barrier is along the path that is lowest by ωB97M-V, which needn't be its own lowest. Rates are Eyring's, with no tunnelling or recrossing. The continuum is that of pure water at 25 °C at every temperature, which is a rough stand-in for a hot or concentrated bath, and its own entropy is counted in the energy. Bringing molecules together costs a gas's entropy here, so a barrier from the separate reactants probably grows too fast with temperature, by roughly 15 kJ/mol in 100 K, and these rates give no reliable activation energy."}, "known_errors": "These calculations missed their check against measurements, in every method. On 31 measured rates of molecules in water, ωB97M-V's barriers are 13 kJ/mol (17%) off on average, which is over a hundredfold in rate. It orders 49 of 53 clearly different pairs of molecules' rates rightly, but its differences are about as far off as the measured ones are large. Against 19 etch rates of Si, Ge and their compounds, each taken as one site's barrier, it's 27 kJ/mol (30%) off, and orders only 16 of 21 clear pairs rightly, so it doesn't predict selectivities. Its 22 activation energies are 30 kJ/mol (51%) too low on average. No molecule tested an oxidation, fluoride's attack on Si, or any bond of Si or Ge but Si–O, and nothing tested HfO₂, ZrO₂, a low-k film or any III–V compound but AlN. For Si–O bonds, ωB97M-V's barriers are 13 kJ/mol (19%) too high on average for four methylsiloxanes with H₃O⁺ and OH⁻, but 30 (30%) too low against six etch rates of silica. In our own tests, three new searches in place of the one, with an earlier and less thorough way of following them up, moved 102 barriers by 4 kJ/mol (6%) on average, 13 of them by over 10, and by at most 26. Converging and vibrating the structures again in a triple-zeta basis on every atom moved 21 smaller cases' barriers by 1.2 kJ/mol (1.4%) on average, and by at most 4. The forces leave out the grid's response. Adding it, on a finer grid, moved 34 structures' free energies by 0.3 kJ/mol on average (0.4% of a typical barrier), and by at most 3.", "separate_reactants": {"about": "The zero of every level is the cluster alone at 1 mol/L, and the etchant together with its waters at 1 mol/L, each in the continuum.", "cluster": {"centre": "Si2", "centre's_charge": 1.05, "centre's_neighbours": [{"atoms": "Si2–O1", "group": "OH, which leaves", "length_ang": 1.662, "bond_order": 0.75, "charge": -0.92, "hydrogen_bonds_accepted": 0}, {"atoms": "Si2–H4", "group": "H", "length_ang": 1.485, "bond_order": 0.91, "charge": -0.19, "angle_from_the_leaving_atom": 111}, {"atoms": "Si2–H5", "group": "H", "length_ang": 1.485, "bond_order": 0.91, "charge": -0.19, "angle_from_the_leaving_atom": 111}, {"atoms": "Si2–H6", "group": "H", "length_ang": 1.479, "bond_order": 0.93, "charge": -0.17, "angle_from_the_leaving_atom": 105}], "highest_filled_eV": -11.033, "lowest_empty_eV": 0.998}, "etchant_with_its_waters": {"molecules": "H₃PO₄ + 3 H₂O", "highest_filled_eV": -11.023, "imaginary_modes_counted_as_real_per_cm": ["14i"]}}, "mechanism": "associative: the centre takes a new group, and the bond breaks afterwards", "lowest_path_found": [{"point": "the reactants' complex", "molecules": "H₃PO₄ + SiH₄O + 3 H₂O", "free_energy_at_25_C_kJ_per_mol": {"ωB97M-V": 14.7, "PBE0-D3(BJ)": 8.3, "r²SCAN-D4": 6.9, "LC-ωPBE-D3(BJ)": 14.4, "CCSD(T)": 16.7, "ωB97M-V in C-PCM": 11.0}, "energy_without_thermal_terms_by_ωB97M-V_kJ_per_mol": -33.0, "centre": "Si1", "centre's_charge": 1.04, "centre's_neighbours": [{"atoms": "Si1–O2", "group": "OH, which leaves", "length_ang": 1.661, "bond_order": 0.74, "charge": -0.88, "hydrogen_bonds_accepted": 2}, {"atoms": "Si1–H11", "group": "H", "length_ang": 1.484, "bond_order": 0.91, "charge": -0.18, "angle_from_the_leaving_atom": 111}, {"atoms": "Si1–H12", "group": "H", "length_ang": 1.479, "bond_order": 0.93, "charge": -0.17, "angle_from_the_leaving_atom": 106}, {"atoms": "Si1–H13", "group": "H", "length_ang": 1.484, "bond_order": 0.91, "charge": -0.18, "angle_from_the_leaving_atom": 111}]}, {"point": "saddle 1", "what": "Between the two ends of its descents, Si1–O7 forms, H21 moves from O9 to O2 and H22 moves from O10 to O9.", "unstable_mode_per_cm": "407i", "that_mode_mostly_changes": ["O10–H22", "O9–H22"], "free_energy_at_25_C_kJ_per_mol": {"ωB97M-V": 60.1, "PBE0-D3(BJ)": 54.8, "r²SCAN-D4": 51.6, "LC-ωPBE-D3(BJ)": 58.0, "CCSD(T)": 72.9, "ωB97M-V in C-PCM": 63.7}, "energy_without_thermal_terms_by_ωB97M-V_kJ_per_mol": 4.5, "centre": "Si1", "centre's_charge": 0.99, "centre's_neighbours": [{"atoms": "Si1–O2", "group": "OH, which leaves", "length_ang": 1.793, "bond_order": 0.52, "charge": -0.89, "hydrogen_bonds_accepted": 1}, {"atoms": "Si1–O7", "group": "O(P)", "length_ang": 2.05, "bond_order": 0.33, "charge": -1.01, "hydrogen_bonds_accepted": 0, "angle_from_the_leaving_atom": 174}, {"atoms": "Si1–H11", "group": "H", "length_ang": 1.481, "bond_order": 0.89, "charge": -0.21, "angle_from_the_leaving_atom": 95}, {"atoms": "Si1–H12", "group": "H", "length_ang": 1.475, "bond_order": 0.91, "charge": -0.2, "angle_from_the_leaving_atom": 90}, {"atoms": "Si1–H13", "group": "H", "length_ang": 1.478, "bond_order": 0.91, "charge": -0.18, "angle_from_the_leaving_atom": 100}], "other_changing_bonds": [{"atoms": "O2–H21", "length_ang": 1.513, "bond_order": 0.21}, {"atoms": "O9–H21", "length_ang": 1.041, "bond_order": 0.63}, {"atoms": "O9–H22", "length_ang": 1.155, "bond_order": 0.48}, {"atoms": "O10–H22", "length_ang": 1.277, "bond_order": 0.36}]}, {"point": "intermediate 1", "what": "an adduct", "molecules": "SiH₇PO₅ + 3 H₂O", "free_energy_at_25_C_kJ_per_mol": {"ωB97M-V": 27.2, "PBE0-D3(BJ)": 27.4, "r²SCAN-D4": 27.7, "LC-ωPBE-D3(BJ)": 29.1, "CCSD(T)": 33.0, "ωB97M-V in C-PCM": 21.2}, "energy_without_thermal_terms_by_ωB97M-V_kJ_per_mol": -31.8, "centre": "Si1", "centre's_charge": 0.98, "centre's_neighbours": [{"atoms": "Si1–O2", "group": "OH₂, which leaves", "length_ang": 2.278, "bond_order": 0.22, "charge": -0.74, "hydrogen_bonds_accepted": 0}, {"atoms": "Si1–O7", "group": "O(P)", "length_ang": 1.759, "bond_order": 0.55, "charge": -0.98, "hydrogen_bonds_accepted": 0, "angle_from_the_leaving_atom": 177}, {"atoms": "Si1–H11", "group": "H", "length_ang": 1.471, "bond_order": 0.93, "charge": -0.16, "angle_from_the_leaving_atom": 83}, {"atoms": "Si1–H12", "group": "H", "length_ang": 1.472, "bond_order": 0.92, "charge": -0.18, "angle_from_the_leaving_atom": 78}, {"atoms": "Si1–H13", "group": "H", "length_ang": 1.472, "bond_order": 0.92, "charge": -0.18, "angle_from_the_leaving_atom": 82}]}, {"point": "held point 1", "what": "No lower saddle was found for this part, in which Si1–O2 breaks. In its place this is the structure relaxed with Si1–O2 held apart, from which DFT falls to the bonded side when it's let go.", "force_left_on_that_bond_eV_per_ang": 0.07, "free_energy_at_25_C_kJ_per_mol": {"ωB97M-V": 32.3, "PBE0-D3(BJ)": 31.0, "r²SCAN-D4": 31.9, "LC-ωPBE-D3(BJ)": 32.5, "CCSD(T)": 34.0, "ωB97M-V in C-PCM": 28.2}, "energy_without_thermal_terms_by_ωB97M-V_kJ_per_mol": -16.7, "centre": "Si1", "centre's_charge": 1.01, "centre's_neighbours": [{"atoms": "Si1–O2", "group": "OH₂, which leaves", "length_ang": 3.368, "bond_order": 0.03, "charge": -0.83, "hydrogen_bonds_accepted": 0}, {"atoms": "Si1–O7", "group": "O(P)", "length_ang": 1.689, "bond_order": 0.65, "charge": -0.97, "hydrogen_bonds_accepted": 0, "angle_from_the_leaving_atom": 168}, {"atoms": "Si1–H11", "group": "H", "length_ang": 1.475, "bond_order": 0.93, "charge": -0.17, "angle_from_the_leaving_atom": 65}, {"atoms": "Si1–H12", "group": "H", "length_ang": 1.474, "bond_order": 0.94, "charge": -0.15, "angle_from_the_leaving_atom": 87}, {"atoms": "Si1–H13", "group": "H", "length_ang": 1.475, "bond_order": 0.93, "charge": -0.16, "angle_from_the_leaving_atom": 69}]}, {"point": "the products' complex", "molecules": "SiH₅PO₄ + 4 H₂O", "free_energy_at_25_C_kJ_per_mol": {"ωB97M-V": 9.0, "PBE0-D3(BJ)": 1.5, "r²SCAN-D4": 2.0, "LC-ωPBE-D3(BJ)": 6.9, "CCSD(T)": 11.5, "ωB97M-V in C-PCM": 3.8}, "energy_without_thermal_terms_by_ωB97M-V_kJ_per_mol": -41.5, "centre": "Si1", "centre's_charge": 1.03, "centre's_neighbours": [{"atoms": "Si1–O2", "group": "OH₂, which leaves", "length_ang": 4.599, "bond_order": 0, "charge": -0.75, "hydrogen_bonds_accepted": 1}, {"atoms": "Si1–O7", "group": "O(P)", "length_ang": 1.679, "bond_order": 0.67, "charge": -0.98, "hydrogen_bonds_accepted": 0}, {"atoms": "Si1–H11", "group": "H", "length_ang": 1.478, "bond_order": 0.92, "charge": -0.17}, {"atoms": "Si1–H12", "group": "H", "length_ang": 1.476, "bond_order": 0.94, "charge": -0.15}, {"atoms": "Si1–H13", "group": "H", "length_ang": 1.478, "bond_order": 0.92, "charge": -0.17}], "imaginary_modes_counted_as_real_per_cm": ["8i"]}], "barrier": {"at_25_C_kJ_per_mol": {"ωB97M-V": 60.1, "PBE0-D3(BJ)": 54.8, "r²SCAN-D4": 51.6, "LC-ωPBE-D3(BJ)": 58.0, "CCSD(T)": 72.9, "ωB97M-V in C-PCM": 63.7}, "range_over_the_methods_kJ_per_mol": 21.3, "that_range_as_percent_of_ωB97M-V's_barrier": 35, "by_ωB97M-V_it_runs": "from the separate reactants to saddle 1", "its_parts_by_ωB97M-V_kJ_per_mol": {"energy_in_a_vacuum": -32.9, "the_continuum": 37.4, "zero_point_energy": 4.7, "thermal_enthalpy": -4.3, "minus_T_times_entropy": 55.3}, "the_same_rise_by_the_structures'_B3LYP-D4_kJ_per_mol": 65.6}, "rates": [{"celsius": 25, "barrier_by_ωB97M-V_kJ_per_mol": 60.1, "log10_of_the_rate_per_second_with_1_mol_per_L_of_etchant": {"ωB97M-V": 2.3, "PBE0-D3(BJ)": 3.2, "r²SCAN-D4": 3.7, "LC-ωPBE-D3(BJ)": 2.6, "CCSD(T)": 0.0, "ωB97M-V in C-PCM": 1.6}, "log10_of_the_dilute_rate_constant_from_the_separate_reactants_by_ωB97M-V_L_per_mol_s": 2.3}, {"celsius": 80, "barrier_by_ωB97M-V_kJ_per_mol": 70.2, "log10_of_the_rate_per_second_with_1_mol_per_L_of_etchant": {"ωB97M-V": 2.5, "PBE0-D3(BJ)": 3.3, "r²SCAN-D4": 3.7, "LC-ωPBE-D3(BJ)": 2.8, "CCSD(T)": 0.6, "ωB97M-V in C-PCM": 1.9}}, {"celsius": 160, "barrier_by_ωB97M-V_kJ_per_mol": 84.8, "log10_of_the_rate_per_second_with_1_mol_per_L_of_etchant": {"ωB97M-V": 2.7, "PBE0-D3(BJ)": 3.4, "r²SCAN-D4": 3.7, "LC-ωPBE-D3(BJ)": 3.0, "CCSD(T)": 1.2, "ωB97M-V in C-PCM": 2.3}}], "net_reaction": {"about": "That bond's reaction with the neutral reagent, between separate molecules in the continuum with no explicit water, each at 1 mol/L but for water, which is pure. Against eight measured equilibria, ωB97M-V's net reactions are 28 kJ/mol (109%) too favourable for the four in which HF replaces a borate's OH, and 6 (47%) off on average for the rest.", "smiles": "O=P(O)(O)O + O[SiH3] >> O + O=P(O)(O)O[SiH3]", "free_energy_at_25_C_kJ_per_mol": {"ωB97M-V": 2.5, "PBE0-D3(BJ)": 2.3, "r²SCAN-D4": 4.7, "LC-ωPBE-D3(BJ)": 0.1, "CCSD(T)": -0.2, "ωB97M-V in C-PCM": 3.6}, "energy_without_thermal_terms_by_ωB97M-V_kJ_per_mol": -10.7}, "other_saddles_or_held_points": {"about": "These are the structures' own B3LYP-D4 energies, with no thermal terms, above the reactants' complex. None is on the paths above.", "list": [{"between": ["the reactants' complex", "the products' complex"], "is_a_saddle": true, "energy_kJ_per_mol": 68.2, "changing_bonds_ang": ["Si–O 1.89", "Si–O 1.80", "O–H 1.04", "O–H 1.50"]}]}, "starts_in_the_search": 9622, "series": ["Si–OH, with H or SiH₃ on the centre, in which what changes is the number of SiH₃ groups on the centre", "Si–OH, with H or GeH₃ on the centre, in which what changes is the number of GeH₃ groups on the centre", "SiH₃–OH with each etchant"], "structures_ang": {"the separate cluster": ["O 1.187 0.352 0.331", "Si -0.380 0.057 -0.139", "H 1.720 -0.392 0.653", "H -0.431 -0.914 -1.261", "H -1.188 -0.471 0.990", "H -0.908 1.368 -0.574"], "the reactants' complex": ["Si -0.623 2.629 2.671", "O -0.109 1.580 1.489", "O -1.644 -2.262 -1.243", "P -0.777 -1.134 -0.609", "O -0.260 -0.274 -1.823", "O -1.553 -0.337 0.385", "O 0.464 -1.871 0.020", "O -0.563 -3.805 -3.010", "O 0.905 1.928 -1.071", "O 1.937 -0.300 1.476", "H -1.784 3.422 2.198", "H 0.523 3.522 2.955", "H -1.009 1.888 3.897", "H -0.735 0.883 1.130", "H -1.195 -2.861 -1.936", "H 0.200 0.599 -1.570", "H 1.079 -1.278 0.576", "H 0.234 -4.241 -2.668", "H -0.256 -3.294 -3.777", "H 0.594 1.982 -0.138", "H 0.544 2.715 -1.509", "H 1.328 0.469 1.570", "H 2.702 0.039 0.987"], "saddle 1": ["Si -0.770 -1.530 -0.742", "O -0.529 -1.379 -2.512", "O 1.365 -0.359 1.735", "P -0.024 -0.678 2.191", "O -0.863 0.650 2.457", "O 0.071 -1.315 3.651", "O -0.829 -1.620 1.305", "O -0.706 2.460 0.454", "O 1.389 0.295 -2.620", "O 1.602 1.248 -0.393", "H -1.240 -0.137 -0.561", "H 0.644 -1.920 -0.579", "H -1.804 -2.585 -0.725", "H -1.299 -1.072 -3.016", "H 1.607 0.586 0.357", "H -0.836 1.320 1.718", "H -0.758 -1.693 3.989", "H -0.689 3.390 0.734", "H -1.447 2.393 -0.171", "H 2.207 -0.178 -2.852", "H 0.611 -0.394 -2.659", "H 1.498 0.722 -1.552", "H 0.799 1.796 -0.206"], "intermediate 1": ["Si -1.155 -0.281 -1.327", "O -0.382 -2.240 -2.199", "O -2.339 3.001 1.028", "P -1.214 1.937 0.687", "O -0.949 0.948 1.769", "O -0.021 2.904 0.389", "O -1.658 1.260 -0.645", "O 1.339 -2.774 -0.175", "O 2.266 1.727 0.340", "O 1.325 -0.567 1.527", "H -1.898 -0.206 -2.594", "H 0.298 -0.050 -1.371", "H -1.684 -1.192 -0.298", "H -1.052 -2.938 -2.279", "H -3.216 2.622 1.213", "H 1.707 -0.760 2.397", "H 0.902 2.454 0.348", "H 0.250 -2.555 -1.497", "H 1.105 -3.553 0.353", "H 2.060 0.845 0.740", "H 2.545 1.537 -0.570", "H 1.302 -2.016 0.456", "H 0.470 -0.102 1.708"], "held point 1": ["Si 1.242 1.470 0.069", "O 3.866 -0.579 -0.440", "O -2.451 3.134 -0.159", "P -1.742 1.741 0.063", "O -1.876 0.775 -1.057", "O -2.289 1.225 1.430", "O -0.261 2.209 0.284", "O -1.612 -1.175 1.987", "O -0.896 -1.746 -0.591", "O 1.761 -2.183 -1.293", "H 1.272 0.276 0.934", "H 2.229 2.482 0.487", "H 1.376 1.122 -1.358", "H 3.976 -0.757 0.506", "H -3.414 3.093 -0.298", "H -1.275 -0.881 -0.883", "H -2.020 0.258 1.682", "H -1.298 -1.509 1.108", "H -0.833 -1.194 2.565", "H 0.823 -1.985 -1.059", "H -1.449 -2.427 -1.003", "H 3.100 -1.138 -0.709", "H 1.773 -2.211 -2.262"], "the products' complex": ["Si 0.141 -1.502 1.628", "O 3.410 1.231 -0.104", "O 1.830 -0.014 -1.671", "P 0.409 -0.252 -1.088", "O -0.242 0.950 -0.480", "O -0.351 -0.881 -2.290", "O 0.552 -1.390 0.003", "O 1.361 2.480 1.158", "O -2.957 0.732 -0.038", "O -2.842 -1.240 -1.892", "H -1.322 -1.352 1.771", "H 0.584 -2.846 2.044", "H 0.850 -0.447 2.382", "H 2.756 1.721 0.464", "H 2.500 0.466 -1.044", "H 0.699 1.969 0.635", "H -1.360 -1.060 -2.142", "H 1.228 2.198 2.076", "H 3.871 0.623 0.496", "H -3.098 0.414 0.867", "H -1.984 0.880 -0.107", "H -3.013 -0.575 -1.171", "H -3.023 -2.107 -1.496"]}, "run_times": ["search by a learned potential (OrbMol-v2) plus a model of solvation, 3 runs (11 to 23 atoms): 86 to 1,152 s each on 16 vCPUs (AMD EPYC, Intel Xeon).", "convergence of saddles, with the descents to their ends, by B3LYP-D4 in C-PCM water, in PySCF, 7 runs (23 atoms): 257 to 790 s each on 8 vCPUs (AMD EPYC, Intel Xeon).", "relaxation of the lowest candidates by B3LYP-D4 in C-PCM water, in PySCF, 4 runs (23 atoms): 56 to 429 s each on 8 vCPUs (AMD EPYC, Intel Xeon).", "vibrations by B3LYP-D4 in C-PCM water, in PySCF, 6 runs (17 to 23 atoms): 212 to 595 s each on 16 vCPUs (AMD EPYC, Intel Xeon).", "def2-TZVPD single points in PySCF, in four functionals in SMD water, and in ωB97M-V also in C-PCM and a vacuum, 13 runs (3 to 23 atoms): 18 to 790 s each on 4 vCPUs (AMD EPYC, Intel Xeon).", "search by a learned potential (OrbMol-v2) plus a model of solvation, 3 runs (3 to 8 atoms): 10 to 161 s each on 4 vCPUs (AMD EPYC).", "relaxation of the lowest candidates by B3LYP-D4 in C-PCM water, in PySCF, 5 runs (3 to 17 atoms): 17 to 276 s each on 4 vCPUs (AMD EPYC).", "vibrations by B3LYP-D4 in C-PCM water, in PySCF, 4 runs (3 to 11 atoms): 7 to 191 s each on 4 vCPUs (AMD EPYC, Intel Xeon)."]}